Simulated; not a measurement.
{"formula": "Ir3Zn5", "space_group": "Cmmm", "property": "electric field gradients and quadrupole couplings", "method": {"name": "r²SCAN", "program": "dft", "known_error": "These runs use's own PAW data, which differ from the ground state's."}, "notes": ["The gradients are for atoms at rest. Vzz is the tensor's principal value of largest size. A coupling is the size of eQVzz/h, for the isotope's tabulated quadrupole moment Q (Stone, IAEA, INDC(NDS)-0833, 2021). A site's number counts its element's sites in the structure's order.", "Spin–orbit coupling is left out, which can move the gradients at and beside Ir. In our tests it moved some heavy elements' by next to nothing, and Bi's in Bi₂Se₃ by over half."], "caution": "Some of these results are doubtful; see the notes after them.", "values": {"sites": {"Ir1": {"Vzz_1e21_V_per_m2": 19.3, "asymmetry": 0.39, "Vzz_axis": "along a", "isotope": "191Ir", "quadrupole_coupling_size_MHz": 381, "highest_NQR_line_MHz": 195}, "Ir2": {"Vzz_1e21_V_per_m2": 13.7, "asymmetry": 0.35, "Vzz_axis": "along a", "isotope": "191Ir", "quadrupole_coupling_size_MHz": 270, "highest_NQR_line_MHz": 138}, "Zn1": {"Vzz_1e21_V_per_m2": 10.5, "asymmetry": 0.52, "isotope": "67Zn", "quadrupole_coupling_size_MHz": 31.0, "highest_NQR_line_MHz": 8.86}, "Zn2": {"Vzz_1e21_V_per_m2": 5.06, "asymmetry": 0.79, "isotope": "67Zn", "quadrupole_coupling_size_MHz": 14.9, "highest_NQR_line_MHz": 4.09}, "Zn3": {"Vzz_1e21_V_per_m2": -3.33, "asymmetry": 0.93, "isotope": "67Zn", "quadrupole_coupling_size_MHz": 9.84, "highest_NQR_line_MHz": 2.63}}}, "structure": {"cell": {"a": 7.227, "b": 7.559, "c": 4.002}, "sites": [["Ir", "2a", 0, 0, 0], ["Ir", "4j", 0, 0.2821, 0.5], ["Zn", "2b", 0.5, 0, 0], ["Zn", "4e", 0.25, 0.25, 0], ["Zn", "4h", 0.2223, 0, 0.5]], "relaxed_in": "r²SCAN", "starting_structure": "a calculated one from the Alexandria database"}, "ground_state": {"method": "r²SCAN", "program": "dft", "energy_above_hull_meV_per_atom": 49, "magnetic_order": "none"}, "notes_on_the_results": {"notes": ["By Löwdin's projections in the DFT code, Ir1's d orbitals hold 8.55 electrons, and dxy + dx²−y² − (dxz + dyz)/2 − dz² is −0.13, with z along the axis of Vzz; Ir2's d orbitals hold 8.55 electrons, and dxy + dx²−y² − (dxz + dyz)/2 − dz² is −0.08, with z along the axis of Vzz. These counts move charge from anions to cations, so they compare only between sites with like neighbours, and to about 0.03 electron. A positive imbalance makes Vzz more positive, but uneven p orbitals, which aren't counted, often outweigh it.", "The gradient at Ir1 and Ir2 is less sure than the known error says.", "At Zn1, Zn2 and Zn3, a coarser mesh of k-points may change the gradient by up to a quarter, or by 0.04 × 10²¹ V/m² where it is small.", "Where the asymmetry is near 1, Vzz's sign and axis say little."]}, "run_times": {"this_property": ["r²SCAN single point with electric field gradients (8 atoms, 3,584 k-points): 51 s on 4 vCPUs (Intel Xeon).", "r²SCAN single point with electric field gradients on a coarser k-mesh as a check (8 atoms, 1,728 k-points): 1.8 min on 4 vCPUs (Intel Xeon).", "r²SCAN single point (8 atoms, 800 k-points): 21 s on 4 vCPUs (AMD EPYC).", "Together these used 12 vCPU-minutes."]}}